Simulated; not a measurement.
{"material": "amorphous SiO₂/largely crystalline HfO₂ with an oxide layer of 75% Ga and 25% La", "family": "dipole layers between amorphous silica and largely crystalline hafnia", "design": {"dopant": "Ga", "codopant": "La", "share": 25}, "added_cations_1e14_per_cm2": {"Ga": 5.44, "La": 1.81}, "method": "Learned potentials made this structure. NEP89 quenched the two films, and PET-MAD relaxed them, and then, with every mass set to 25 u, melted the middle of the stack at 5000 K, held it at 3200 K for 4.5 ps, cooled it to 1400 K in 9 ps and then to 100 K, and relaxed it. r²SCAN at 500 eV (PAW, Γ point, dipole correction) then relaxed it for up to 12 steps, towards 0.12 eV/Å. Atoms tagged 0 stayed where the potentials put them, and those tagged 2 moved as one body. The undoped stacks' and crystalline oxides' values were calculated beforehand in the DFT code, with the same PAW files. A threshold shift is the vacuum step of a blank, which is the same stack with a layer of HfO₂, less this stack's.", "check_against_measurements": "This method missed its check: for six elements, differences between mean shifts were 0.32 V off, where 0.25 was allowed and predicting no change gives 0.44. That supports a large change's direction, and not its size. The other quantities are unchecked. No measured shift was compared for Ga.", "limits": "There is no silicon channel, gate metal or fixed charge, and the layer was put at the interface by hand. The potentials have no explicit long-range electrostatics. PET-MAD's energies favour large dipoles more than r²SCAN's do, so it probably exaggerates differences between layers. The slab's free faces can set its gap. The melt's height is fixed by an assumed volume for each oxide, which the added thickness mostly repeats.", "note": "This is one small glass. Its step scatters from glass to glass by 0.6 to 1.2 V, depending on the layer, so only the mean of many is a prediction. A state's shares are as the DFT code divides it among the atoms, and another division would give other shares.", "zero_of_the_shifts": "The blank only adds HfO₂ to HfO₂, which should shift nothing, yet its vacuum step lies 0.26 ± 0.05 V from that of the stack with no layer, for an unknown cause. So the zero of these shifts is unsure by about that much, and those from the blank were mostly more negative than the measured ones. This layer's mean shift is negative from the blank and positive from the stack with no layer, so the calculation doesn't show which way it moves a threshold.", "threshold_shift_of_all_cells_V": {"mean": -0.151, "standard_error": 0.07, "cells": 128, "mean_from_the_stack_with_no_layer": 0.114}, "r2SCAN": {"vacuum_step_hafnia_less_silica_eV": -2.153, "slab_gap_eV": 4.075, "highest_filled_state_shares": {"O": 0.95, "Si": 0.03, "Hf": 0.0, "Ga": 0.01, "La": 0.02}, "lowest_empty_state_shares": {"O": 0.47, "Si": 0.02, "Hf": 0.24, "Ga": 0.08, "La": 0.19}, "threshold_shift_V": 0.257, "largest_force_left_eV_per_angstrom": 0.049, "dopants": {"Ga": {"effective_coordination_number": 3.88, "oxygen_bond_angstrom": 1.84, "share_of_its_oxygens_on_Si": 0.6, "share_of_its_oxygens_on_Hf": 0.35}, "La": {"effective_coordination_number": 5.25, "oxygen_bond_angstrom": 2.409, "share_of_its_oxygens_on_Si": 0.77, "share_of_its_oxygens_on_Hf": 0.31}}, "Si_O_Si_bridges": 39, "oxygens_on_one_Si": 18, "O_O_bonds": 0}, "structure_from_the_learned_potentials": {"cell_angstrom": [10.5, 10.5, 29.0], "elements": "O O O O Si Si O Si Si Si Si O O Si O O O O Si O O O Si O O O Si Si O Si Si Si Si O O O O Si O O O Si O Si O O O O Si O O O O O O Si Si O Si O O O O O Si O O O O Si O O Hf O O O O O O O O O O O O O O Hf O Hf O Hf O O Hf O O O O O Hf Hf O Hf O O O O O Hf O Hf Hf Hf O Hf O Hf O Hf O O O O O O Hf Hf Hf O Hf O O O Hf Hf Hf O O O O Hf Hf O O O O O O Ga La Ga O O O Ga O O La Ga O O Ga Ga", "tags": "11100110101111110100100100100100010101110111101110000011010011101010010111211112112221122211221212112121222222211222121212121112221211212112111211111111111111111111", "positions_angstrom": [[1.492, 5.269, 11.28], [10.393, 3.407, 12.088], [1.917, 6.436, 15.988], [1.158, 9.436, 7.362], [10.282, 9.322, 8.168], [6.51, 5.114, 12.424], [0.666, 5.192, 13.842], [3.871, 9.848, 6.676], [0.634, 6.27, 14.999], [7.702, 5.45, 6.627], [3.57, 0.351, 9.507], [4.308, 7.055, 11.096], [0.827, 7.006, 9.558], [8.61, 1.45, 16.01], [4.219, 9.134, 12.896], [5.219, 4.164, 12.53], [6.388, 6.367, 6.428], [2.322, 3.362, 12.94], [8.786, 3.986, 9.02], [4.925, 8.612, 6.506], [10.239, 4.608, 9.344], [4.45, 1.598, 8.997], [5.206, 7.167, 7.189], [8.741, 2.975, 15.561], [5.641, 7.363, 8.754], [8.546, 9.056, 5.588], [3.43, 7.906, 12.172], [4.771, 2.083, 7.484], [7.656, 3.997, 5.893], [1.057, 5.429, 9.722], [1.164, 9.407, 5.75], [3.706, 4.853, 8.084], [9.131, 0.048, 5.991], [4.738, 4.999, 9.328], [3.899, 6.18, 7.148], [8.312, 3.281, 10.397], [9.299, 10.493, 7.62], [8.753, 3.096, 11.961], [8.764, 9.222, 13.684], [7.866, 4.202, 12.733], [9.624, 7.906, 7.707], [10.23, 8.757, 13.183], [0.736, 9.974, 13.164], [0.899, 0.693, 16.338], [4.484, 10.213, 10.671], [0.422, 7.996, 5.342], [2.161, 0.875, 10.047], [6.586, 5.805, 10.924], [5.336, 6.348, 10.036], [3.931, 3.467, 7.252], [6.352, 2.299, 7.352], [4.395, 0.877, 6.441], [0.125, 0.099, 5.284], [2.744, 9.601, 5.491], [6.302, 0.249, 12.524], [1.14, 4.372, 12.558], [9.46, 7.758, 6.072], [10.204, 7.878, 11.828], [7.792, 2.586, 6.698], [8.871, 6.288, 5.852], [6.585, 6.369, 13.432], [3.86, 1.289, 12.746], [4.488, 3.073, 15.21], [8.246, 1.367, 5.709], [4.774, 0.021, 12.237], [8.867, 2.793, 7.91], [8.779, 1.586, 12.532], [2.251, 5.004, 8.783], [7.91, 5.144, 8.233], [0.74, 8.198, 10.618], [3.472, 9.816, 8.264], [0.072, 9.421, 9.763], [1.774, 2.554, 18.287], [0.628, 4.278, 18.013], [1.392, 9.485, 23.713], [6.91, 8.397, 15.723], [3.166, 4.317, 17.823], [0.303, 2.474, 19.76], [5.638, 7.444, 17.86], [6.634, 5.987, 23.716], [0.439, 7.808, 17.975], [9.893, 5.959, 15.987], [1.706, 7.734, 21.896], [9.449, 9.49, 23.663], [9.446, 5.994, 23.67], [5.756, 0.958, 17.782], [8.249, 2.4, 20.014], [5.486, 0.737, 23.284], [4.236, 4.244, 21.703], [8.078, 5.99, 22.194], [0.317, 6.045, 19.782], [4.437, 7.695, 19.569], [4.236, 0.737, 21.698], [6.962, 4.239, 21.9], [7.029, 6.051, 18.384], [6.961, 0.738, 21.9], [3.005, 5.884, 19.958], [4.192, 5.997, 23.661], [5.578, 5.929, 19.849], [1.644, 2.091, 16.235], [5.49, 4.238, 23.288], [4.453, 0.705, 19.54], [6.96, 7.739, 21.902], [4.386, 4.254, 19.602], [1.709, 0.737, 21.896], [9.488, 0.738, 21.71], [9.448, 2.488, 23.665], [6.635, 9.489, 23.716], [1.707, 4.241, 21.89], [2.824, 9.486, 22.18], [4.193, 9.49, 23.653], [9.585, 0.708, 19.595], [1.821, 9.435, 18.41], [0.244, 0.736, 23.291], [9.488, 4.241, 21.711], [5.486, 7.738, 23.288], [0.375, 9.543, 19.822], [0.244, 4.237, 23.291], [5.415, 9.458, 19.161], [0.242, 7.736, 23.294], [8.312, 7.63, 18.087], [1.39, 5.983, 23.714], [8.391, 9.578, 20.041], [1.391, 2.49, 23.707], [8.35, 4.22, 18.108], [5.554, 2.493, 19.888], [6.899, 2.5, 18.429], [2.827, 5.988, 22.182], [8.076, 9.489, 22.192], [4.194, 2.489, 23.652], [9.77, 4.267, 19.619], [6.635, 2.488, 23.712], [3.113, 9.453, 20.094], [3.029, 2.641, 19.968], [8.078, 2.488, 22.19], [9.614, 7.824, 19.622], [2.825, 2.49, 22.178], [1.471, 9.702, 16.316], [5.726, 4.16, 17.88], [9.489, 7.735, 21.71], [8.311, 5.969, 20.056], [1.686, 6.073, 18.274], [5.685, 9.347, 17.011], [4.236, 7.737, 21.7], [2.969, 7.728, 18.188], [8.446, 1.258, 17.646], [9.957, 0.616, 15.571], [7.451, 0.631, 15.257], [0.465, 0.744, 17.975], [3.381, 7.432, 15.242], [1.401, 1.232, 12.045], [7.802, 0.3, 13.435], [2.183, 8.514, 11.272], [0.181, 7.729, 14.413], [2.976, 0.719, 18.229], [4.449, 4.383, 16.38], [2.913, 7.1, 13.488], [7.253, 5.644, 16.303], [9.22, 8.583, 16.171], [4.141, 3.037, 13.439], [4.15, 8.932, 15.964], [4.631, 6.089, 15.637], [8.745, 4.596, 16.274], [6.328, 6.714, 15.145]]}, "structure_after_r2SCAN": {"cell_angstrom": [10.5, 10.5, 29.0], "elements": "O O O O Si Si O Si Si Si Si O O Si O O O O Si O O O Si O O O Si Si O Si Si Si Si O O O O Si O O O Si O Si O O O O Si O O O O O O Si Si O Si O O O O O Si O O O O Si O O Hf O O O O O O O O O O O O O O Hf O Hf O Hf O O Hf O O O O O Hf Hf O Hf O O O O O Hf O Hf Hf Hf O Hf O Hf O Hf O O O O O O Hf Hf Hf O Hf O O O Hf Hf Hf O O O O Hf Hf O O O O O O Ga La Ga O O O Ga O O La Ga O O Ga Ga", "tags": "11100110101111110100100100100100010101110111101110000011010011101010010111211112112221122211221212112121222222211222121212121112221211212112111211111111111111111111", "positions_angstrom": [[1.43, 5.254, 11.288], [10.342, 3.333, 12.057], [1.536, 6.431, 15.978], [1.158, 9.436, 7.362], [10.282, 9.322, 8.168], [6.456, 5.109, 12.432], [0.524, 5.119, 13.816], [3.871, 9.848, 6.676], [0.302, 6.202, 14.94], [7.702, 5.45, 6.627], [3.5, 0.387, 9.468], [4.197, 7.035, 11.07], [0.807, 7.001, 9.572], [8.076, 1.428, 15.979], [4.174, 9.082, 12.895], [5.226, 4.077, 12.535], [6.388, 6.367, 6.428], [2.258, 3.329, 12.905], [8.786, 3.986, 9.02], [4.925, 8.612, 6.506], [10.247, 4.582, 9.336], [4.45, 1.598, 8.997], [5.206, 7.167, 7.189], [8.133, 2.972, 15.592], [5.641, 7.363, 8.754], [8.546, 9.056, 5.588], [3.333, 7.896, 12.154], [4.771, 2.083, 7.484], [7.656, 3.997, 5.893], [1.049, 5.424, 9.716], [1.164, 9.407, 5.75], [3.706, 4.853, 8.084], [9.131, 0.048, 5.991], [4.738, 4.998, 9.325], [3.899, 6.18, 7.148], [8.266, 3.304, 10.392], [9.299, 10.493, 7.62], [8.686, 3.116, 11.958], [8.551, 9.21, 13.624], [7.872, 4.291, 12.718], [9.624, 7.906, 7.707], [10.038, 8.757, 13.153], [0.531, 9.983, 13.188], [0.388, 0.721, 16.294], [4.291, 10.182, 10.673], [0.422, 7.996, 5.342], [2.087, 0.95, 9.956], [6.52, 5.843, 10.958], [5.29, 6.365, 10.036], [3.931, 3.467, 7.252], [6.352, 2.299, 7.352], [4.395, 0.877, 6.441], [0.125, 0.099, 5.284], [2.744, 9.601, 5.491], [6.248, 0.161, 12.297], [1.062, 4.324, 12.534], [9.46, 7.758, 6.072], [10.088, 7.886, 11.793], [7.792, 2.586, 6.698], [8.871, 6.288, 5.852], [6.436, 6.336, 13.475], [3.823, 1.244, 12.777], [4.22, 3.107, 15.211], [8.246, 1.367, 5.709], [4.692, -0.029, 12.203], [8.867, 2.793, 7.91], [8.604, 1.638, 12.578], [2.251, 5.004, 8.783], [7.91, 5.144, 8.233], [0.667, 8.196, 10.62], [3.472, 9.816, 8.264], [0.041, 9.43, 9.764], [1.232, 2.575, 18.255], [0.123, 4.315, 17.998], [0.811, 9.522, 23.673], [6.451, 8.429, 15.691], [2.683, 4.35, 17.764], [-0.252, 2.495, 19.722], [5.147, 7.493, 17.854], [6.053, 6.023, 23.676], [-0.064, 7.826, 17.93], [9.511, 5.882, 15.858], [1.125, 7.771, 21.857], [8.868, 9.526, 23.624], [8.865, 6.031, 23.631], [5.236, 0.969, 17.76], [7.682, 2.414, 19.978], [4.906, 0.774, 23.245], [3.656, 4.281, 21.663], [7.498, 6.027, 22.154], [-0.218, 6.086, 19.747], [3.913, 7.731, 19.538], [3.655, 0.774, 21.658], [6.381, 4.276, 21.86], [6.517, 6.092, 18.361], [6.38, 0.775, 21.86], [2.454, 5.91, 19.923], [3.611, 6.034, 23.622], [5.037, 5.958, 19.825], [1.137, 2.12, 16.203], [4.909, 4.275, 23.248], [3.919, 0.733, 19.501], [6.379, 7.775, 21.863], [3.855, 4.291, 19.563], [1.128, 0.774, 21.856], [8.908, 0.775, 21.67], [8.867, 2.525, 23.625], [6.054, 9.525, 23.676], [1.126, 4.278, 21.851], [2.243, 9.523, 22.14], [3.612, 9.526, 23.613], [9.028, 0.734, 19.547], [1.297, 9.462, 18.361], [-0.337, 0.773, 23.251], [8.907, 4.278, 21.671], [4.905, 7.774, 23.249], [-0.174, 9.577, 19.76], [-0.336, 4.274, 23.252], [4.885, 9.491, 19.162], [-0.339, 7.772, 23.255], [7.819, 7.671, 18.044], [0.81, 6.02, 23.674], [7.836, 9.612, 20.01], [0.81, 2.527, 23.668], [7.867, 4.233, 18.088], [5.004, 2.532, 19.832], [6.369, 2.525, 18.382], [2.246, 6.025, 22.143], [7.496, 9.525, 22.152], [3.613, 2.526, 23.612], [9.253, 4.305, 19.596], [6.054, 2.525, 23.672], [2.562, 9.492, 20.056], [2.468, 2.695, 19.932], [7.498, 2.525, 22.151], [9.09, 7.861, 19.58], [2.245, 2.526, 22.138], [0.958, 9.728, 16.282], [5.249, 4.22, 17.863], [8.908, 7.772, 21.67], [7.765, 6.003, 20.024], [1.179, 6.106, 18.24], [5.228, 9.382, 16.99], [3.655, 7.774, 21.66], [2.462, 7.76, 18.159], [7.897, 1.219, 17.613], [9.447, 0.64, 15.542], [6.987, 0.602, 15.143], [-0.062, 0.778, 17.929], [2.985, 7.457, 15.229], [1.379, 1.162, 11.998], [7.623, 0.308, 13.376], [2.091, 8.56, 11.291], [-0.105, 7.669, 14.36], [2.448, 0.756, 18.199], [4.0, 4.42, 16.354], [2.728, 7.106, 13.442], [6.862, 5.724, 16.314], [8.791, 8.467, 16.053], [4.06, 3.012, 13.415], [3.672, 8.976, 15.985], [4.237, 6.116, 15.612], [8.295, 4.601, 16.26], [5.921, 6.734, 15.112]]}, "run_times": ["melt and quench of 2 cells with the learned potential PET-MAD, 64 runs (164 atoms): 2,254 to 5,695 s each on 4 vCPUs (AMD EPYC, Intel Xeon).", "r²SCAN relaxation, 128 runs (164 atoms): 129 to 1,368 s each on 16 vCPUs (AMD EPYC, Intel Xeon).", "HSE06 single point, 4 runs (164 atoms): 398 to 776 s each on 16 vCPUs (AMD EPYC)."]}